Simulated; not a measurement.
{"formula": "As2S3", "space_group": "P2_1/c", "property": "self-trapping of a carrier as a small polaron", "of": {"carrier": "hole"}, "method": {"name": "r²SCAN+rVV10 supercell at one k-point, searched from several distortions in PBEsol, with the carrier's self-interaction avoided by taking its energy from an orbital of the distorted, neutral cell and its forces from a run with a twentieth of it, and corrected for the cell's size", "program": "VASP 6.6.1, with our DFT code for the permittivities, and pydefect 0.10.1 for the correction", "known_error": "In 34 cases in oxides and halides, of which only three were free holes, it agreed with measurement on whether a carrier traps itself."}, "notes": ["A starting distortion around a single atom was calculated for S and As.", "Only a few of the crystal's bonds and sites were distorted, so a trap elsewhere isn't ruled out.", "The remaining notes are on the crystal's structure and ground state.", "The gap in r²SCAN+rVV10 is typically 20 to 30% too narrow, by our tests."], "values": {"trapping_energy_eV": 0.0}, "structure": {"cell": {"a": 4.28, "b": 9.634, "c": 12.196, "beta": 110.07}, "sites": [["As", "4e", 0.0992, 0.3075, 0.2342], ["As", "4e", 0.3762, 0.179, 0.0129], ["S", "4e", 0.0569, 0.7061, 0.1224], ["S", "4e", 0.1672, 0.1028, 0.1517], ["S", "4e", 0.3865, 0.6222, 0.9007]], "relaxed_in": "r²SCAN+rVV10", "starting_structure": "a measured one from the Crystallography Open Database"}, "ground_state": {"method": "r²SCAN+rVV10", "program": "our DFT code", "energy_above_hull_meV_per_atom": 0, "magnetic_order": "none"}, "notes_on_the_results": {"notes": ["The supercell has 60 atoms, and its images lie 9.6 Å apart. In that cell, at one mean-value k-point, away from Γ, VASP relaxed six starting distortions with PBEsol, in which none bound the hole, and then the likeliest of them with r²SCAN+rVV10. In r²SCAN+rVV10, at that k-point, the undistorted cell's highest filled orbital is 83% on S and 17% on As, counting only what lies within spheres about the atoms.", "No self-trapped hole was found. Held on and around one S (one with 2 As neighbours), it costs 0.10 eV more than a free hole at the valence-band top, and is on the verge of spreading out. So the trapping energy is given as 0. A large polaron, wider than the cell, isn't ruled out."]}, "run_times": {"this_property": ["Our DFT code, r²SCAN single point (20 atoms, 20 k-points): 9 s on 4 vCPUs (AMD EPYC).", "Our DFT code, r²SCAN single point (20 atoms, 84 k-points): 10 s on 16 vCPUs (AMD EPYC).", "Our DFT code, r²SCAN single point with band energies, 3 runs (20 atoms, 20 k-points): from 6 s (bands at 37 k-points) to 14 s (bands at 72 k-points) on 16 vCPUs (AMD EPYC), summing to 28 s.", "Our DFT code, r²SCAN DFPT Γ-point phonons, permittivity and Born charges with their ground state (20 atoms, 45 k-points, 45-point k-mesh for the density and further k-points of its own for the field's response): 2.1 min on 16 vCPUs (AMD EPYC).", "pydefect, finite-size charge corrections: 7 s on 4 vCPUs (AMD EPYC)."]}}